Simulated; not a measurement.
{"formula": "Sc2W4Al3C3", "space_group": "C2/c", "property": "orbital make-up of the electronic states", "method": {"name": "r²SCAN, with Löwdin's projections of the states", "program": "our DFT code", "known_error": "In our tests on 61 crystals, our DFT code and VASP agreed within 0.05 eV on a centre and 1 point on a share nine times in ten, but another choice of orbitals often changes a share by 10 to 60% of itself, and typically moves a centre by 0.1 eV, or by 0.3 for an early metal's d and 0.7 for a metal's p."}, "notes": ["Our DFT code projects the states on free atoms' orbitals, made orthogonal by Löwdin's method, and our own script averages over energy, so counts and shares are approximate.", "A shell's centre is the mean energy of the middle 80% of its filled states, over all its element's atoms, and its marks are the means around their 10% and 90% points. Its count includes its share of the bonds, so a formally empty shell has one too.", "Energies are from the Fermi level, and states are counted down to −17 eV. A shell may have gaps between its marks, so its centre is a mean and needn't be a level. Weight in a distant band can pull a mark far out, and the centre too.", "Densities of states are of both spins, and are converged to about 5%, except beside narrow peaks and in dips. Those at the Fermi level are averaged over about 0.1 eV, so beside a steep edge they take in its tail.", "The rest of the states lies in shells that aren't named, such as most elements' outer s, or in no orbital, as between the atoms. Most metals' empty p shells aren't projected on, so their neighbours' counts and shares take in part of that weight.", "The d shell of Sc is wide enough to take in part of the neighbours' states, so its weight in the filled states and at the Fermi level can be too high.", "These states are calculated without spin–orbit coupling, which would split W 5d."], "values": {"filled_shells": {"Sc 3d": {"electrons_per_atom": 1.9, "centre_eV": -2.48, "lower_mark_eV": -7.4, "upper_mark_eV": -0.3}, "W 5d": {"electrons_per_atom": 4.9, "centre_eV": -3.62, "lower_mark_eV": -8.1, "upper_mark_eV": -0.6}, "Al 3p": {"electrons_per_atom": 2.4, "centre_eV": -3.56, "lower_mark_eV": -7.5, "upper_mark_eV": -1.2}, "C 2p": {"electrons_per_atom": 3.2, "centre_eV": -5.19, "lower_mark_eV": -7.0, "upper_mark_eV": -2.8}}, "states_at_the_fermi_level_per_eV_per_atom": 0.52, "mean_states_per_eV_per_atom_in_ranges_from_the_fermi_level": {"−1.5 to 0 eV": 0.41, "−0.3 to 0 eV": 0.49, "0 to 0.3 eV": 0.5, "0 to 1.5 eV": 0.44}, "shares_at_the_fermi_level_percent": {"W 5d": 59, "Sc 3d": 17, "Al 3p": 9, "C 2p": 5, "the rest": 9}, "states_at_the_fermi_level_per_eV_per_atom_of_its_element": {"Sc 3d": 0.54, "W 5d": 0.93, "Al 3p": 0.18, "C 2p": 0.11}}, "structure": {"cell": {"a": 9.296, "b": 5.375, "c": 13.955, "beta": 103.47}, "sites": [["Sc", "8f", 0.0411, 0.0806, 0.8881], ["W", "8f", 0.11, 0.4045, 0.0796], ["W", "8f", 0.2286, 0.4222, 0.4206], ["Al", "4e", 0, 0.4288, 0.25], ["Al", "8f", 0.2421, 0.1542, 0.2516], ["C", "4c", 0.25, 0.25, 0], ["C", "8f", 0.0841, 0.2516, 0.4999]], "relaxed_in": "r²SCAN", "starting_structure": "a calculated one from the Open Quantum Materials Database"}, "ground_state": {"method": "r²SCAN", "program": "our DFT code", "energy_above_hull_meV_per_atom": 0, "magnetic_order": "none"}, "notes_on_the_results": {"notes": ["Within 1.5 eV of the Fermi level the density of states, per eV and atom and averaged over about 0.1 eV, is highest (0.55) at −0.60 eV. Within 1.5 eV of the Fermi level it is lowest (0.27) at −0.90 eV."]}, "run_times": {"this_property": ["Our DFT code, r²SCAN single point with density of states (24 atoms, 8×8×8 k-mesh, 15×15×15 k-mesh for the density of states): 4.9 min on 16 vCPUs (AMD EPYC)."]}}